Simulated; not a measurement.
{"formula": "MgZr2Zn2", "space_group": "P4/mbm", "property": "Bader charges", "method": {"name": "r²SCAN, with Bader's analysis of the density", "program": "our DFT code", "known_error": "In our tests on over 100 crystals, our DFT code's and VASP's mean charges of an element differed by 0.01 e in the median, and by about 0.3 e at most, in perchlorates, where our DFT code's match a calculation with all the electrons."}, "notes": ["A Bader charge is not an oxidation state: in a salt it's usually smaller, and in an alloy it also counts how the atoms share the space.", "Our own script averages the atoms' charges, and gives any maximum of the density on a bond between two like atoms of a non-metal or metalloid to those atoms.", "Electrons between the atoms, as in an electride, count as an atom's unless the density has a maximum there."], "structure": {"cell": {"a": 7.404, "c": 3.498}, "sites": [["Mg", "2a", 0, 0, 0], ["Zr", "4h", 0.1733, 0.6733, 0.5], ["Zn", "4g", 0.376, 0.876, 0]], "relaxed_in": "r²SCAN", "starting_structure": "a calculated one from the Alexandria database"}, "values": {"mean_charges_e": {"Mg": 1.35, "Zr": 1.03, "Zn": -1.71}, "mean_basin_volumes_Å3": {"Mg": 8.2, "Zr": 19.1, "Zn": 24.8}}, "ground_state": {"method": "r²SCAN", "program": "our DFT code", "energy_above_hull_meV_per_atom": 27, "magnetic_order": "none"}, "run_times": {"this_property": ["Our DFT code, r²SCAN single point with Bader charges (10 atoms, 448 k-points): 27 s on 4 vCPUs (AMD EPYC)."]}}